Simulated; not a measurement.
{"film": "amorphous InGaZnO₄ of low density (5.53 g/cm³)", "defect": "one added H", "method": "Plane-wave PAW DFT in VASP 6.6.1, with the potentials In_d, Ga_d_GW, Zn, O and H, at 450 eV, in a periodic amorphous cell of about 72 metal atoms, made self-consistent at the one k-point (¼, ¼, ¼). Each run begins with a rough one in PBEsol, which in a charged cell gives a BRMIX warning, as it starts from neutral atoms. Every run is a single point at a structure that r²SCAN relaxed in our DFT code, in a cell that a learned potential had quenched. A defect's structure is a minimum from a search about one site. It needn't be the lowest there, nor its charge the stable one. The cell has one defect for about 100 O, and a uniform background cancels any charge. Its O are matched to the perfect film's by the least movement, which also names any vacant site, and a distance from the defect is from the nearest of that site and its H. r²SCAN and LAK are meta-GGAs, and HSE06 is a screened hybrid. A shift is a core electron's binding energy, as XPS sees it, less its element's mean in the perfect cell. An initial-state shift has no hole, and is that of the depth of r²SCAN's 1s level, for the metals too. A shift with the hole comes from the cost in total energy of taking an electron from one atom's O 1s, In 3d, Ga 2p or Zn 2p shell and out of the cell, while the valence electrons relax, without spin, and the atoms and the other core electrons are held. That cost less the 1s level's depth is set against its mean over eight O, or two atoms of that metal, drawn at random from the perfect cell, and the difference is added to the initial-state shift. A defect's cell is aligned with the perfect one on the levels of the half of the atoms that lie furthest from the defect. The atoms described are any hydroxyl's O, the nearest metal to any H on metal and, where electrons are trapped, the nearby metal or pair of metals whose spheres gain most s electrons in r²SCAN. Beside an H, those must also match the metals that hold the electrons in our DFT code. If that leaves no O or no metal, the most changed one is added, which is that within 4 Å whose 1s level the defect moves most, up or down. In, Ga and Zn count as bonded to O within 2.65, 2.35 and 2.5 Å, and to H within 2.45, 2.2 and 2.25, and H to O within 1.3.", "film's_making": "The film is modelled by 8 cubic, periodic and stoichiometric cells of 168 atoms, with no surface and no hydrogen of their own. A learned potential cooled each from a melt, at 10 K/ps from 1,900 to 700 K, in a swollen box that it then released, which left it less dense, with wider voids. r²SCAN relaxed the cells to zero pressure, though a cube keeps a shear stress of about 1 GPa, and aged them: it put a vacancy (neutral, and +2) or a proton at each O, or a hydride beside each metal atom, relaxed, undid that and relaxed again, and kept any form that was over 0.04 eV lower with no O–O or metal–metal bond. A wider search can still find lower ones. A sputtered or ALD film isn't made so, and its structure may differ.", "known_errors": "An initial-state shift can have the wrong sign beside a defect: in our first 450 or so defects, r²SCAN's hole added 0.4 to 1.0 eV at a hydroxyl, and took 0.3 to 1.0 eV from a metal with trapped electrons, 0.2 ± 0.1 from a hydride's metal and 0.1 ± 0.2 from an O beside a vacancy. Beside a charged defect that was alone, with no free carriers, the shifts would be roughly 0.2 eV higher for each positive charge and lower for each negative one, which can be 100% of them, and that isn't added. The few drawn atoms leave the zero of the shifts with a hole unsure by about 0.04 eV, or 8% of a shift of 0.5 eV. In five defects' cells, a cutoff of 600 eV or four k-points moved r²SCAN's shifts by at most 0.01 eV, or 2% of their mean size. Between gases, such shifts were within about 5% of those of PySCF with all electrons, though each metal had only two or three gases. No larger cell was tried, and no second code has repeated a film.", "lab_check": "Against hydroxyls' measured O 1s shifts in eight crystalline hydroxides and oxyhydroxides, r²SCAN's were 14% (0.16 eV) off on average, mostly too small, which passes our bar of 25%. LAK's and HSE06's were 12% off. In amorphous InGaZnO₄, ZnGa₂O₄ and ZnAl₂O₄, seven separations of O 1s from a metal's line, less the same in that metal's own oxide, were 92% (0.23 eV) off in r²SCAN, which misses that bar, though the sources themselves scatter by 0.1 to 0.3 eV. The shifts of metal–metal bonds in GaSe and InSe had the right sign and were 33% too small, but are too few for a test. No shift at a vacancy or a hydride was checked.", "series": "XPS shifts: added H atoms in amorphous InGaZnO₄ of low density (5.53 g/cm³)", "cell": {"name": "cell 4, site 130", "atoms_with_no_defect": "In24 Ga24 Zn24 O96", "side_Å": 13.16, "film's_density_g/cm³": 5.53}, "charge": "−1", "hydrogen_is": "a hydroxyl", "atoms_within_4_Å_of_the_defect_or_described_below,_by_their_numbers_in_this_cell,_xyz_in_Å": "H 168: 0.00 0.00 0.00; O 79: -0.66 0.61 -0.37; O 134: 1.49 -1.24 0.01; Ga 29: 0.32 1.96 -1.31; O 99: 1.84 0.94 -1.64; In 15: -1.66 2.00 0.98; In 3: 0.27 -2.73 0.58; Ga 33: 2.07 -0.87 -1.77; Zn 70: 2.53 -0.37 1.34; O 151: 0.12 3.06 0.37; O 92: -0.76 -2.00 2.31; O 130: 1.94 1.22 2.32; O 116: -1.72 -2.93 -0.25; O 76: -3.07 0.60 1.43; O 159: -1.12 2.38 -2.46; Ga 30: 1.26 2.89 1.79; In 0: -1.79 -0.28 3.17; O 157: 1.27 -1.99 -2.95; O 144: -3.40 -0.51 -1.84; In 4: 0.63 1.18 4.26", "about_this_form": ["In r²SCAN this form's highest filled level lies over the conduction edge or within 0.3 eV of it, so in a larger cell the band may take its electrons.", "Its H is bonded as at charge +1, and metals nearby trap the two further electrons. Except in Ga-rich films with no In, such forms nearly always lie over their site's form at +1 in HSE06, even with the Fermi level at the conduction edge.", "The film doesn't go back once this defect is undone, so its changes include a lasting rearrangement."], "atoms": [{"line": "O 1s of atom 79", "is": "a hydroxyl's O", "neighbours_(and_how_many_O_each_metal_has)": "Ga at 1.91 Å (5 O), In at 2.18 Å (5 O); H at 0.973 Å", "from_the_defect_Å": 0.97, "in_the_perfect_film": "In at 2.06 Å (6 O), In at 2.14 Å (5 O), In at 2.16 Å (6 O), In at 2.42 Å (6 O)", "moved_from_there_Å": 3.51, "initial-state_shift_in_r²SCAN_eV": 0.18, "of_which_the_change_from_the_perfect_film_eV": 0.25, "shift_with_the_hole_eV": {"r²SCAN": 0.87, "LAK": 1.01, "HSE06": 0.86}}, {"line": "In 3d of atom 0", "is": "a metal with a share of the trapped electrons", "neighbours": "O at 2.10, 2.18, 2.34 and 2.35 Å; nearest metal In at 3.03 Å", "from_the_defect_Å": 3.65, "in_the_perfect_film": "O at 2.04, 2.06, 2.15, 2.20, 2.53 and 2.59 Å; nearest metal Zn at 2.98 Å", "moved_from_there_Å": 0.48, "s_electrons_gained_in_r²SCAN": 0.13, "initial-state_shift_in_r²SCAN_eV": 0.34, "of_which_the_change_from_the_perfect_film_eV": 0.2, "shift_with_the_hole_eV": {"r²SCAN": -0.4, "LAK": -0.39, "HSE06": -0.48}}, {"line": "In 3d of atom 4", "is": "a metal with a share of the trapped electrons", "neighbours": "O at 2.11, 2.14, 2.21, 2.24 and 2.34 Å; nearest metal In at 3.03 Å", "from_the_defect_Å": 4.46, "in_the_perfect_film": "O at 2.11, 2.15, 2.16, 2.23, 2.32 and 2.40 Å; nearest metal Ga at 3.00 Å", "moved_from_there_Å": 0.15, "s_electrons_gained_in_r²SCAN": 0.05, "initial-state_shift_in_r²SCAN_eV": 0.32, "of_which_the_change_from_the_perfect_film_eV": 0.13, "shift_with_the_hole_eV": {"r²SCAN": -0.18, "LAK": -0.18, "HSE06": -0.22}}], "other_atoms_within_4_Å": {"columns": "the atom (and its neighbours), its distance from the defect in Å, its initial-state shift in r²SCAN, and the change in that from the perfect film, in eV", "rows": ["O 134 (InGaZn) 1.94 0.40 0.15", "Ga 29 (5 O, was 4 O) 2.38 -0.15 -0.30", "O 99 (InGa2) 2.63 -0.37 -0.27", "In 15 (5 O) 2.78 0.26 0.20", "In 3 (5 O) 2.81 0.14 0.17", "Ga 33 (4 O) 2.86 -0.46 -0.24", "Zn 70 (4 O) 2.89 0.13 0.10", "O 151 (InGa2Zn, was InGa2) 3.09 0.52 -0.32", "O 92 (In3Ga) 3.15 -0.07 0.10", "O 130 (In2GaZn) 3.26 0.21 0.19", "O 116 (In2GaZn, was In2Ga) 3.41 -0.06 0.20", "O 76 (In3) 3.44 -0.36 0.28", "O 159 (InGa2) 3.61 -0.11 -0.50", "Ga 30 (4 O) 3.62 0.26 -0.01", "O 157 (Ga2, was Ga2Zn) 3.78 -0.58 -0.58", "O 144 (In2Ga) 3.90 -0.27 0.06"]}, "initial-state_shifts_in_r²SCAN_of_the_cell's_95_O_other_than_a_hydroxyl's": {"mean_change_from_the_perfect_film_of_the_10_within_4_Å_eV": -0.07, "greatest_eV": {"here": 0.93, "at_the_same_sites_in_the_perfect_film": 0.95}, "number_over_+0.8_eV": {"here": 2, "at_the_same_sites_in_the_perfect_film": 4}}, "rough_addition_to_the_shifts_beside_the_defect_if_it_were_alone,_with_no_background_or_free_carriers,_as_a_point_charge_in_the_film's_calculated_static_permittivity_eV": -0.24, "mean_seconds_for_one_hole_on_16_vCPUs,_with_the_last_two_starting_from_r²SCAN's_orbitals": {"the start in PBEsol": 249, "r²SCAN": 440, "LAK": 521, "HSE06": 2762}, "run_times": ["r²SCAN ground state, with core levels and field gradients, in VASP, 2 runs (168 to 169 atoms): 605 to 637 s each on 16 vCPUs (AMD EPYC).", "single points with a core hole in r²SCAN, then LAK, then HSE06, in VASP, 3 runs (169 atoms): 3,717 to 4,373 s each on 16 vCPUs (AMD EPYC, Intel Xeon).", "LAK ground state, with core levels and field gradients, in VASP (169 atoms): 508 s on 16 vCPUs (Intel Xeon).", "HSE06 ground state, with core levels and field gradients, in VASP (169 atoms): 2,915 s on 16 vCPUs (Intel Xeon)."]}